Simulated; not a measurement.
{"formula": "BaLaNiSe3", "space_group": "Cmcm", "property": "magnetic ground state among collinear orders", "method": {"name": "r²SCAN+rVV10", "program": "dft", "known_error": "On insulators without a U in our tests, it told rightly whether a magnet has a net moment or is an antiferromagnet in 124 of 135, missed measured ordered moments by 0.4 μB on average, and gave an order to 9 of 22 that really have none. Its competing phases and elements may have used any of our builds. Put on one zero, their energies agreed within 0.13 meV per atom in nine of ten, but about one magnetic run in fifty ended in another state."}, "notes": ["The moments are spins alone, and a site's is that within a sphere whose radius is about 0.4 of its atom's shortest bond.", "r²SCAN's large moments can open a gap in a chalcogenide or pnictide of Fe, Co or Ni that is really a metal, as FeSe is, though a real gap may also be over twice as wide."], "caution": "Some of these results are doubtful; see the notes after them.", "values": {"magnetic_order": "antiferromagnetic", "kind_of_order_is_decided_in_this_method": true, "net_moment_μB_per_formula_unit": 0.0, "site_moments_μB": {"Ni": [0.87, -0.87]}, "list_of_orders": [{"order": "the ground state's order (spins opposed in all of the Ni–Ni pairs at 4.28 Å, none at 5.61 Å and half at 7.22 Å)", "energy_meV_per_magnetic_atom": -10.8}, {"order": "spins opposed in all of the Ni–Ni pairs at 4.28 Å, half at 5.61 Å and half at 7.22 Å", "energy_meV_per_magnetic_atom": -8.1}, {"order": "spins opposed in none of the Ni–Ni pairs at 4.28 Å, half at 5.61 Å and none at 7.22 Å", "energy_meV_per_magnetic_atom": -8.0}, {"order": "spins opposed in all of the Ni–Ni pairs at 4.28 Å, all at 5.61 Å and half at 7.22 Å", "energy_meV_per_magnetic_atom": -7.6}, {"order": "parallel spins", "energy_meV_per_magnetic_atom": 0}]}, "structure": {"cell": {"a": 4.309, "b": 13.432, "c": 11.303}, "sites": [["Ba", "4c", 0, 0.257, 0.25], ["La", "4a", 0, 0, 0], ["Ni", "4c", 0, 0.5351, 0.25], ["Se", "4c", 0, 0.9408, 0.25], ["Se", "8f", 0, 0.3587, 0.5739]], "relaxed_in": "r²SCAN+rVV10", "starting_structure": "a calculated one from the Alexandria database"}, "ground_state": {"method": "r²SCAN+rVV10", "program": "dft", "energy_above_hull_meV_per_atom": 73}, "notes_on_the_results": {"notes": ["By their coarse meshes of k-points, the list's energies can be several meV off.", "Spins are opposed in all of the Ni–Ni pairs at 4.31 Å and in none at 5.73 Å. The spins form alternating (110) layers, 4.1 Å apart.", "This is the lowest state found from ten collinear starts. The list's distances and energies, per Ni, are from rougher runs with fewer k-points, on the structure relaxed from parallel spins. With the two compared states relaxed and with the full k-points, this state lies 43 meV per Ni below parallel spins. The list leaves out further states, from −4.4 up. In the list, the states at −8.0, −7.6 and 0 are metals.", "By our own fit to the orders' energies, the couplings compete. So a non-collinear order, which this search leaves out, may be lower.", "This order ends lower than in the list, after a relaxation that strains the crystal by up to 2.7% and shifts atoms by up to 0.13 Å."]}}